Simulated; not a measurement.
{"formula": "BaSrRu2O8", "space_group": "R-3", "property": "relaxed structure and formation energy", "method": {"name": "r²SCAN", "program": "dft", "known_error": "On oxides and halides in our tests, it missed measured formation enthalpies by 0.07 eV per atom and volumes by 1% on average. Its competing phases and elements may have used any of our builds. Put on one zero, their energies agreed within 0.13 meV per atom in nine of ten, but about one magnetic run in fifty ended in another state."}, "notes": ["A learned potential took the relaxation's first steps, and DFT finished it. No distortion of lower symmetry was looked for, except any that an order of spins or orbitals brings, so the crystal may be unstable against one.", "The hull is built from a list of measured and predicted phases of these elements, in the same method. Most of those were relaxed by a learned potential and then loosely by DFT, which in a few left the potential's cell as it was.", "In our tests the cohesive energies of 22 transition metals missed by 0.4 eV per atom on average, and a compound carries its elements' errors in proportion.", "A label such as O1 counts that element's sites, in the structure's order.", "The formation energy is relative to bcc Ba, fcc Sr (ferromagnetic in r²SCAN, unlike the real metal; the moments lower that metal by about 8 meV per Sr atom), hcp Ru and O₂ molecules.", "Our list of phases has no other structure of this formula, so none was compared.", "Its gap is called direct or indirect in the zone of the magnetic cell, which is twice as large as the crystal's primitive cell and folds its bands.", "The calculation leaves out spin–orbit coupling, which is strong on Ru, and can change or remove the moments, and with them the order and any gap.", "r²SCAN can choose the wrong magnetic order, or give one to a crystal that really has none."], "caution": "Some of these results are doubtful; see the notes after them.", "structure": {"cell": {"a": 5.5, "c": 22.365}, "sites": [["Ba", "3a", 0, 0, 0], ["Sr", "3b", 0, 0, 0.5], ["Ru", "6c", 0, 0, 0.2523], ["O", "6c", 0, 0, 0.3314], ["O", "18f", 0.0036, 0.3801, 0.4354]], "relaxed_in": "r²SCAN", "before_relaxation": {"source": "a calculated one from the Alexandria database", "space_group": "R-3", "cell": {"a": 5.58, "c": 22.916}, "sites": [["Ba", "3a", 0, 0, 0], ["Sr", "3b", 0, 0, 0.5], ["Ru", "6c", 0, 0, 0.2524], ["O", "6c", 0, 0, 0.3308], ["O", "18f", 0.0062, 0.3756, 0.4351]]}}, "values": {"formation_energy_eV_per_atom": -1.734, "energy_above_hull_meV_per_atom": 78, "cohesive_energy_eV_per_atom": 5.0, "band_gap_eV": 1.3, "gap_is_direct": true, "least_direct_gap_eV": 1.3, "density_g_per_cm3": 4.72, "volume_Å3_per_atom": 16.27, "magnetic_order": "antiferromagnetic", "kind_of_order_is_decided_in_this_method": true, "net_moment_μB_per_formula_unit": 0.0, "dimensions_of_bonding": 3, "is_polar": false, "nearest_neighbours_Å": {"Ru–O": 1.77, "Sr–O": 2.53, "Ba–O": 2.87}, "neighbours": {"Ba": "12 O (6 at 2.87 and 6 at 3.18 Å) [BaO₁₂ cuboctahedron]", "Sr": "6 O at 2.53 Å [SrO₆ octahedron]", "Ru": "4 O at 1.77 Å [RuO₄ tetrahedron, angles 105 to 113°]", "O1": "1 Ru at 1.77 Å and 3 Ba at 3.18 Å", "O2": "1 Ru at 1.77 Å, 1 Sr at 2.53 Å and 1 Ba at 2.87 Å"}, "shortest_distances_of_other_pairs_Å": {"Ba–Ru": 3.66, "Sr–Ru": 3.71}, "lowest_mixture_of_other_formulas": [{"formula": "Ba3Ru2O9", "space_group": "R-3c", "share_of_atoms": 0.389, "formation_energy_eV_per_atom": -2.036, "structure_is_from": "Alexandria"}, {"formula": "SrRuO4", "space_group": "I4_1/a", "share_of_atoms": 0.333, "formation_energy_eV_per_atom": -1.81, "structure_is_from": "our own calculations"}, {"formula": "SrRu2O6", "space_group": "P-31m", "share_of_atoms": 0.25, "formation_energy_eV_per_atom": -1.666, "structure_is_from": "the Materials Project"}, {"formula": "O2", "space_group": "C2/m", "share_of_atoms": 0.028, "formation_energy_eV_per_atom": -0.028, "structure_is_from": "the Materials Project"}], "energy_above_that_mixture_meV_per_atom": 78}, "notes_on_the_results": {"notes": ["Through its 12 O, Ba shares edges with 6 Ba and 6 Ru, and corners with 6 Sr. Through its 6 O, Sr shares corners with 6 Ba and 6 Ru. Through its 4 O, Ru shares edges with 3 Ba, and corners with 3 Sr.", "Without a U, the gap in r²SCAN of a compound with moments on an open d shell can be several times too narrow."]}, "run_times": {"relaxation_and_ground_state": ["The learned potential PET-MAD, first guess at the structure, which DFT may not use (12 atoms): 13 s on 4 vCPUs (AMD EPYC).", "r²SCAN single point, 7 runs (12 atoms): from 5 s (49 k-points, light settings) to 14 s (98 k-points, spin-polarised, light settings) on 4 vCPUs (AMD EPYC), summing to 71 s.", "r²SCAN single point, 9 runs (spin-polarised): from 7 s (24 atoms, 49 k-points, light settings) to 32 s (24 atoms, 64 k-points, light settings) on 16 vCPUs, summing to 2.0 min.", "r²SCAN relaxation (12 atoms, 4×4×4 k-mesh, spin-polarised, 6 steps): 12 s on 16 vCPUs (AMD EPYC).", "r²SCAN single point with band energies, 2 runs (24 atoms, 98 k-points, spin-polarised): 27 s (bands at 55 k-points) and 28 s (bands at 60 k-points) on 16 vCPUs (AMD EPYC).", "Together these used 55 vCPU-minutes."]}}